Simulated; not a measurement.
{"formula": "FeGe", "space_group": "Pnma", "property": "electric field gradients and quadrupole couplings", "method": {"name": "r²SCAN", "program": "dft", "known_error": "In our tests on 74 crystals, none a known magnet or with a U, 83 quadrupole couplings lay typically 10% from the measured ones, but small ones can be far off, and in four salts with nearly degenerate d orbitals Fe's Mössbauer splittings were mostly 1.6 to 3 times too large."}, "notes": ["The gradients are for atoms at rest. Vzz is the tensor's principal value of largest size. A coupling is the size of eQVzz/h, for the isotope's tabulated quadrupole moment Q (Stone, IAEA, INDC(NDS)-0833, 2021).", "The gradients are those of the magnetic state, whose order, uneven filling of the orbitals or slight distortion can give a site a gradient or an asymmetry that the structure's symmetry forbids. Where it makes a site's atoms differ, the largest is given. An NQR line leaves out the hyperfine field of that order, which would split it.", "The remaining notes are on the crystal's structure and ground state.", "r²SCAN puts the magnetic metals Cr, Fe and Co too low in energy beside many of their compounds, so one that has been made can seem unstable, most of all where that element is among its competing phases.", "r²SCAN can give a metal moments that are too large, or that the real one lacks, and can choose the wrong order."], "caution": "Some of these results are doubtful; see the notes after them.", "structure": {"cell": {"a": 5.67, "b": 3.259, "c": 5.979}, "sites": [["Fe", "4c", 0.0055, 0.25, 0.1705], ["Ge", "4c", 0.1767, 0.25, 0.5772]], "relaxed_in": "r²SCAN", "starting_structure": "a calculated one from the Alexandria database"}, "values": {"sites": {"Fe": {"Vzz_1e21_V_per_m2": -2.38, "asymmetry": 0.42}, "Ge": {"Vzz_1e21_V_per_m2": -8.67, "asymmetry": 0.11, "Vzz_axis": "towards a neighbouring Fe", "isotope": "73Ge", "quadrupole_coupling_size_MHz": 41.1, "highest_NQR_line_MHz": 6.84}}}, "ground_state": {"method": "r²SCAN", "program": "dft", "energy_above_hull_meV_per_atom": 113, "magnetic_order": "ferromagnetic"}, "notes_on_the_results": {"notes": ["Among the atoms of Ge, Vzz lies along 2 different directions.", "By Löwdin's projections, Ge's p orbital along the axis of Vzz holds 1.10 electrons, and the two across it 0.94 each on average. These counts move charge from anions to cations, so they compare only between sites with like neighbours, and to about 0.03 electron. In our tests an imbalance of under 0.2 electron followed the gradient poorly.", "At Fe, a coarser mesh of k-points may change the gradient by up to a quarter, or by 0.04 × 10²¹ V/m² where it is small.", "The remaining notes are on the crystal's structure and ground state.", "Another structure of this formula, one from the Materials Project in space group P6/mmm, lies 54 meV per atom below the crystal."]}, "run_times": {"this_property": ["r²SCAN single point with electric field gradients, 2 runs (8 atoms, spin-polarised): 40 s (1,664 k-points) and 1.7 min (3,600 k-points) on 16 vCPUs (AMD EPYC).", "r²SCAN single point (8 atoms, 792 k-points, spin-polarised): 32 s on 16 vCPUs (AMD EPYC).", "Together these used 46 vCPU-minutes."]}}